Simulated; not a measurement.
{"formula": "HfS2", "space_group": "R-3m", "property": "point defect", "of": {"defect": "S vacancy", "site": ["S", "6c", 0, 0, 0.2106]}, "method": {"name": "DD-RSH-CAM supercell at one k-point, with the atoms held where r²SCAN+rVV10 left them after a search in PBEsol, and corrected for its size", "program": "VASP 6.6.1, with our DFT code for the band gap and the permittivities, and pydefect 0.10.1 for the correction", "known_error": "Seven anion vacancies' levels were 0.2 eV from measured ones on average."}, "notes": ["Charges from +2 to −2 were calculated, in a supercell of 48 atoms whose images lie 9.6 Å apart. There, at one mean-value k-point, away from Γ, VASP relaxed twelve defect structures with PBEsol, and then, with r²SCAN+rVV10, the best at each charge that the defect held. A relaxation stops, often at its first step in the second functional, once it is predicted to gain under 4 meV more in the first or 8 meV in the second, and that gain is counted. One that runs out of steps may have up to 50 meV left. The size correction (after Kumagai and Oba) uses a static permittivity of 5 to 36 by axis. Of two sites it is on the one that is lowest at a charge of +2, by 0.04 eV in PBEsol. Its other charges were started only there, and on another site its levels may differ.", "VASP then ran DD-RSH-CAM on four of the defect's structures and on the perfect cell, with the atoms held. Those are the states that were stable in r²SCAN or might become so, and the hybrid hasn't tested any other charge. The valence-band top is the perfect cell's highest level, moved by r²SCAN's step from its k-point to the true top, and the gap of 2.1 eV is DD-RSH-CAM's by our DFT code. These values leave out spin–orbit coupling, which hardly changes the ground state's gap. DD-RSH-CAM's share of exact exchange falls from 100% at short range to 14% at long range, which is the inverse of the crystal's electronic permittivity, and is half way between at 0.4 Å. Where a band edge is made of d levels whose shell isn't full, DD-RSH-CAM's gap can be far too wide: by 1 to 3 eV in the monoxides from MnO to NiO (Liu et al., 2020, J. Phys.: Condens. Matter 32, 015502). In our tests it is 0.7 eV too wide in TiO₂, whose shell is empty, and in LiCoO₂, whose cobalt has no moment, it is 6.5 eV where HSE06 gives 4.2.", "The remaining notes are on the crystal's structure and ground state.", "The gap in r²SCAN+rVV10 is typically 20 to 30% too narrow, by our tests."], "caution": "Some of these results are doubtful; see the notes after them.", "values": {"host_band_gap_eV": 2.06, "stable_charges": [2, 1, 0], "transition_levels": [{"charges": "+2/+1", "above_valence_band_eV": 1.56, "below_conduction_band_eV": 0.5}, {"charges": "+1/0", "above_valence_band_eV": null, "below_conduction_band_eV": null}]}, "structure": {"cell": {"a": 3.632, "c": 35.655}, "sites": [["Hf", "6c", 0, 0, 0.0824], ["S", "6c", 0, 0, 0.2106], ["S", "6c", 0, 0, 0.3755]], "relaxed_in": "r²SCAN+rVV10", "starting_structure": "a calculated one from the Alexandria database"}, "ground_state": {"method": "r²SCAN+rVV10", "program": "our DFT code", "energy_above_hull_meV_per_atom": 0, "magnetic_order": "none"}, "notes_on_the_results": {"notes": ["A carrier that is widely spread in r²SCAN isn't shown to be localised in the hybrid. In so small a cell its exchange with itself and the size correction then make its level too deep, so that isn't settled.", "As the Fermi level rises through the gap, the defect's charge goes from +2 to +1, then 0. (+2/+1) lies 1.56 eV above the valence-band top and 0.50 eV below the conduction-band bottom. (+1/0) isn't settled, and came out 1.94 eV above the valence-band top and 0.11 eV below the conduction-band bottom. No negative state was found to be stable in the gap.", "Counting from the valence-band top, the study from r²SCAN+rVV10's energies, in HSE06's gap of 1.8 eV, has (+2/+1) at 1.46 eV; (+1/0) not settled. That puts (+2/+1) 0.36 eV below HSE06's conduction-band bottom.", "At a charge of +2, its 3 nearest Hf (at first 2.54 Å away) move about 0.35 Å outwards. At a charge of +1, with one unpaired electron and 92% of the atoms' spin on eight Hf, its 3 nearest Hf (at first 2.54 Å away) move about 0.35 Å outwards. At a charge of 0, its 3 nearest Hf (at first 2.54 Å away) move about 0.3 Å outwards.", "In DD-RSH-CAM some of the charge is in a band at a charge of −2, so that state is left out.", "These further numbers aren't settled. A state at a charge of −2 isn't counted, since some of the charge is in a band. If it is counted, then by DD-RSH-CAM's own states, at +2, +1, 0 and −2, (+1/−2) lies 0.12 eV below the conduction-band bottom. The energy of so spread an electron depends on the cell. At its one k-point, the perfect crystal's lowest empty level lies 0.24 eV above the conduction-band bottom, and the electron gains up to 0.24 eV by exchange with itself."]}, "run_times": {"this_property": ["Our DFT code, r²SCAN DFPT permittivity and Born charges with their ground state (6 atoms, 128 k-points, further k-points of its own for the field's response): 44 s on 4 vCPUs (AMD EPYC).", "Our DFT code, RPA@r²SCAN dielectric matrix at one q-point with its ground state (6 atoms, 16 k-points, 1,219 empty bands, 150 eV screening cutoff): 18 s on 16 vCPUs (AMD EPYC).", "Our DFT code, DD-RSH-CAM single point (6 atoms, 128 k-points): 29 s on 16 vCPUs (AMD EPYC).", "Our DFT code, DD-RSH-CAM's screened stand-in single point with band energies, 2 runs (6 atoms, 128 k-points): 39 s (bands at 1 k-point) and 54 s (bands at 2 k-points) on 16 vCPUs (AMD EPYC).", "Our DFT code, r²SCAN single point, 2 runs (6 atoms): 6 s (100 k-points) and 9 s (338 k-points) on 4 vCPUs (AMD EPYC).", "Our DFT code, r²SCAN single point with band energies, 4 runs (6 atoms): from 6 s (100 k-points, bands at 39 k-points) to 9 s (100 k-points, bands at 61 k-points) on 4 vCPUs (AMD EPYC), summing to 29 s.", "Our DFT code, HSE06 single point with band energies, 2 runs (6 atoms, 128 k-points): 23 s (bands at 1 k-point) and 40 s (bands at 2 k-points) on 16 vCPUs (AMD EPYC).", "Our DFT code, r²SCAN DFPT Γ-point phonons, permittivity and Born charges with their ground state (6 atoms, 128 k-points, further k-points of its own for the field's response): 25 s on 16 vCPUs (AMD EPYC).", "pydefect, finite-size charge corrections, 16 runs: 2 to 4 s each on 4 vCPUs, summing to 47 s.", "Its runs, timed or not, include those on the perfect crystal, and the semilocal search for the defect's structures."]}}